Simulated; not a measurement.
{"formula": "CuPdS4", "space_group": "P-1", "property": "Bader charges", "method": {"name": "r²SCAN+rVV10, with Bader's analysis of the density", "program": "our DFT code", "known_error": "In our tests on over 100 crystals, our DFT code's and VASP's mean charges of an element differed by 0.01 e in the median, and by about 0.3 e at most, in perchlorates, where our DFT code's match a calculation with all the electrons."}, "notes": ["Sites are numbered by element in the order of the structure's list, and are given only where an element's atoms differ by 0.05 e or more.", "A Bader charge is not an oxidation state: in a salt it's usually smaller, and in an alloy it also counts how the atoms share the space.", "Our own script averages the atoms' charges, and gives any maximum of the density on a bond between two like atoms of a non-metal or metalloid to those atoms.", "Electrons between the atoms, as in an electride, count as an atom's unless the density has a maximum there."], "structure": {"cell": {"a": 4.903, "b": 5.554, "c": 8.702, "alpha": 90.69, "beta": 103.97, "gamma": 91.63}, "sites": [["Cu", "2i", 0.1303, 0.5125, 0.7107], ["Pd", "1a", 0, 0, 0], ["Pd", "1f", 0.5, 0, 0.5], ["S", "2i", 0.0228, 0.1128, 0.7455], ["S", "2i", 0.1008, 0.3956, 0.0926], ["S", "2i", 0.3278, 0.3906, 0.5049], ["S", "2i", 0.3421, 0.8938, 0.7242]], "relaxed_in": "r²SCAN+rVV10", "starting_structure": "a calculated one from the Alexandria database"}, "values": {"mean_charges_e": {"Cu": 0.65, "Pd": 0.42, "S": -0.27}, "charges_of_unlike_sites_e": {"S1": -0.25, "S2": -0.26, "S3": -0.3, "S4": -0.25}, "mean_basin_volumes_Å3": {"Cu": 13.0, "Pd": 18.4, "S": 20.9}}, "ground_state": {"method": "r²SCAN+rVV10", "program": "our DFT code", "energy_above_hull_meV_per_atom": 70, "magnetic_order": "none"}, "notes_on_the_results": {"notes": ["The remaining notes are on the crystal's structure and ground state.", "The crystal's relaxation began in space group C2/c with 12 atoms in the primitive cell, and didn't keep that symmetry."]}, "run_times": {"this_property": ["Our DFT code, r²SCAN+rVV10 single point with Bader charges (12 atoms, 420 k-points): 3.0 min on 4 vCPUs (Intel Xeon)."]}}